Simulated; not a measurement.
{"formula": "Cr2VI6", "space_group": "C2/m", "property": "orbital make-up of the electronic states", "method": {"name": "r²SCAN+U+rVV10 (U = 1 eV on Cr and 1 eV on V), with Löwdin's projections of the states", "program": "our DFT code", "known_error": "In our tests on eleven compounds of Cr to Ni, VASP's U, which acts on other orbitals than our DFT code's, gave the d states 1 to 9 points more of the valence edge, in one made the lowest empty state another band's, and moved the d states' centre up by up to 0.4 eV and the anion's p down by up to 0.6 in the five where those were compared, while another choice of orbitals often changes a share by 10 to 60% of itself."}, "notes": ["Our DFT code projects the states on free atoms' orbitals, made orthogonal by Löwdin's method, and our own script averages over energy, so counts and shares are approximate.", "A shell's centre is the mean energy of the middle 80% of its filled states, over all its element's atoms, and its marks are the means around their 10% and 90% points. Its count includes its share of the bonds, so a formally empty shell has one too.", "Energies are from the valence-band top, and states are counted down to −17 eV. A shell may have gaps between its marks, so its centre is a mean and needn't be a level. Weight in a distant band can pull a mark far out, and the centre too.", "The U lowers the filled states of the shell that it acts on and raises the empty ones, so these figures depend on its size.", "The shares of the highest filled and the lowest empty state are means over any states that are degenerate with them. Those within 0.3 eV can differ, since a flatter band nearby can outweigh that state.", "The rest of the states lies in shells that aren't named, such as most elements' outer s, or in no orbital, as between the atoms. Most metals' empty p shells aren't projected on, so their neighbours' counts and shares take in part of that weight.", "These states are calculated without spin–orbit coupling, which would split I 5p.", "The remaining notes are on the crystal's structure and ground state.", "In our tests on five chlorides and bromides, the gap in r²SCAN with a U was up to 1.5 eV too narrow.", "r²SCAN+U+rVV10 can choose the wrong magnetic order, or give one to a crystal that really has none."], "caution": "The crystal's structure or ground state is in some doubt; see the notes after the results.", "structure": {"cell": {"a": 18.813, "b": 4.008, "c": 8.172, "beta": 103.06}, "sites": [["Cr", "4i", 0.3384, 0, 0.6594], ["V", "2a", 0, 0, 0], ["I", "4i", 0.1588, 0, 0.0993], ["I", "4i", 0.1655, 0, 0.5774], ["I", "4i", 0.5054, 0, 0.7584]], "relaxed_in": "r²SCAN+U+rVV10 (U = 1 eV on Cr and 1 eV on V)", "starting_structure": "a calculated one from the Alexandria database"}, "values": {"filled_shells": {"Cr 3d": {"electrons_per_atom": 4.7, "centre_eV": -2.41, "lower_mark_eV": -4.1, "upper_mark_eV": -0.9}, "V 3d": {"electrons_per_atom": 3.7, "centre_eV": -1.42, "lower_mark_eV": -3.5, "upper_mark_eV": -0.7}, "I 5p": {"electrons_per_atom": 5.4, "centre_eV": -3.19, "lower_mark_eV": -4.7, "upper_mark_eV": -1.7}}, "shares_within_0.3_eV_of_the_valence_band_top_percent": {"I 5p": 49, "Cr 3d": 37, "V 3d": 12, "the rest": 2}, "shares_within_0.3_eV_of_the_conduction_band_bottom_percent": {"Cr 3d": 61, "I 5p": 34, "V 3d": 1, "the rest": 5}, "shares_of_the_highest_filled_state_percent": {"I 5p": 55, "Cr 3d": 33, "V 3d": 11, "the rest": 2}, "shares_of_the_lowest_empty_state_percent": {"Cr 3d": 64, "I 5p": 30, "the rest": 5}, "other_spins_edge_below_the_valence_band_top_eV": 1.35, "other_spins_edge_above_the_conduction_band_bottom_eV": 1.79, "top_and_bottom_have_opposite_spins": false}, "ground_state": {"method": "r²SCAN+U+rVV10", "program": "our DFT code", "energy_above_hull_meV_per_atom": 15, "magnetic_order": "ferromagnetic", "kind_of_order_is_decided_in_this_method": false}, "notes_on_the_results": {"notes": ["The remaining notes are on the crystal's structure and ground state.", "The magnetic order is undecided, since the lowest states are too close to rank with confidence.", "The gap depends on the order: in r²SCAN+U+rVV10 and on the same k-points, another state, with opposed spins and no net moment, has a gap that is 0.18 eV wider.", "The electrons with a U may settle in several states, and this is the lowest that a search found in this cell."]}, "run_times": {"this_property": ["Our DFT code, r²SCAN+U+rVV10 single point with density of states (9 atoms, 256 k-points, 1,372-point k-mesh for the density of states, spin-polarised): 3.6 min on 16 vCPUs (Intel Xeon)."]}}